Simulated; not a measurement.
{"formula": "Ba3SnNb2O9", "space_group": "P-3m1", "property": "orbital make-up of the electronic states", "method": {"name": "r²SCAN, with Löwdin's projections of the states", "program": "our DFT code", "known_error": "In our tests on 61 crystals, our DFT code and VASP agreed within 0.05 eV on a centre and 1 point on a share nine times in ten, but another choice of orbitals often changes a share by 10 to 60% of itself, and typically moves a centre by 0.1 eV, or by 0.3 for an early metal's d and 0.7 for a metal's p."}, "notes": ["Our DFT code projects the states on free atoms' orbitals, made orthogonal by Löwdin's method, and our own script averages over energy, so counts and shares are approximate.", "A shell's centre is the mean energy of the middle 80% of its filled states, over all its element's atoms, and its marks are the means around their 10% and 90% points. Its count includes its share of the bonds, so a formally empty shell has one too.", "What a shell has below the lowest energy that is counted, as in the 2s bands of N, O and F, is left out, so its count can be short.", "Energies are from the valence-band top, and states are counted down to −12 eV, or −17 for Ba 5p and Sn 5s. A shell may have gaps between its marks, so its centre is a mean and needn't be a level. Weight in a distant band can pull a mark far out, and the centre too.", "The shares of the highest filled and the lowest empty state are means over any states that are degenerate with them. Those within 0.3 eV can differ, since a flatter band nearby can outweigh that state.", "The rest of the states lies in shells that aren't named, such as most elements' outer s, or in no orbital, as between the atoms. Most metals' empty p shells aren't projected on, so their neighbours' counts and shares take in part of that weight.", "The empty d shell of Ba is projected on for the shares, and not for the counts.", "The d shell of Ba is wide enough to take in part of the neighbours' states, so its weight in the filled states can be too high.", "These states are calculated without spin–orbit coupling, which would split Ba 5p and Sn 5p.", "The remaining notes are on the crystal's structure and ground state.", "The gap in r²SCAN is typically 20 to 30% too narrow, by our tests."], "values": {"filled_shells": {"Ba 5p": {"electrons_per_atom": 5.9, "centre_eV": -13.11, "lower_mark_eV": -13.5, "upper_mark_eV": -12.0}, "Sn 5s": {"electrons_per_atom": 1.7, "centre_eV": -4.63, "lower_mark_eV": -8.3, "upper_mark_eV": -0.4}, "Sn 5p": {"electrons_per_atom": 1.0, "centre_eV": -5.51, "lower_mark_eV": -6.6, "upper_mark_eV": -3.7}, "Nb 4d": {"electrons_per_atom": 2.6, "centre_eV": -5.49, "lower_mark_eV": -6.5, "upper_mark_eV": -3.9}, "O 2p": {"electrons_per_atom": 5.0, "centre_eV": -4.13, "lower_mark_eV": -6.1, "upper_mark_eV": -2.7}}, "shares_within_0.3_eV_of_the_valence_band_top_percent": {"O 2p": 46, "Sn 5s": 35, "Nb 4d": 8, "Ba 5d": 1, "the rest": 10}, "shares_within_0.3_eV_of_the_conduction_band_bottom_percent": {"Nb 4d": 65, "O 2p": 17, "Ba 5d": 9, "Sn 5p": 3, "Sn 5s": 1, "the rest": 6}, "shares_of_the_highest_filled_state_percent": {"O 2p": 51, "Sn 5s": 36, "Nb 4d": 4, "the rest": 9}, "shares_of_the_lowest_empty_state_percent": {"Nb 4d": 72, "O 2p": 15, "Ba 5d": 7, "the rest": 6}}, "structure": {"cell": {"a": 5.915, "c": 7.655}, "sites": [["Ba", "1a", 0, 0, 0], ["Ba", "2d", "1/3", "2/3", 0.3035], ["Sn", "1b", 0, 0, 0.5], ["Nb", "2d", "1/3", "2/3", 0.8342], ["O", "3e", 0.5, 0, 0], ["O", "6i", 0.1746, 0.8254, 0.7045]], "relaxed_in": "r²SCAN", "starting_structure": "a calculated one from the Alexandria database"}, "ground_state": {"method": "r²SCAN", "program": "our DFT code", "energy_above_hull_meV_per_atom": 123, "magnetic_order": "none"}, "notes_on_the_results": {"notes": ["The highest energy at which Ba 5p holds most of the states is −12.45 eV, and the next band begins 4.10 eV above that."]}, "run_times": {"this_property": ["Our DFT code, r²SCAN single point with density of states, 2 runs (15 atoms, 100 k-points, 968-point k-mesh for the density of states): 18 to 24 s each on 16 vCPUs (AMD EPYC).", "Of these, the runs added for the analysis of the shells (methods run: r²SCAN) used 4.8 vCPU-minutes.", "Of these, the runs added for the analysis of the band edges (methods run: r²SCAN) used 6.4 vCPU-minutes.", "A calculation may also rest on runs that weren't added for it."]}}